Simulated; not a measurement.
{"formula": "CaHgO2", "space_group": "R-3m", "property": "lattice thermal conductivity", "of": {"temperature_K": 600}, "method": {"name": "the phonons' Boltzmann equation with three-phonon, four-phonon and isotope scattering, and wave-like tunnelling between branches, on forces from r²SCAN", "program": "The DFT code, phono3py 4.13 and FourPhonon 1.3, with our own scripts for the force constants", "known_error": "In our test of r²SCAN near 300 K on 7 crystals with such strongly damped phonons, it was typically a factor of 1.4 from the measured value, and mostly too low."}, "notes": ["The crystal is taken as perfectly ordered, and any mixing of its elements on one kind of site, as in a solid solution, would usually lower the conductivity, and greatly if their masses differ widely.", "The conductivity is a mean over directions, for the perfect lattice as it is at 0 K, whether or not that survives to this temperature.", "The force constants were fitted to the forces in 108 randomly displaced supercells, with Born charges found by perturbation theory with r²SCAN.", "The strongest bonds set the cubic forces' share, which says little of a loosely held atom.", "The carriers' medians are weighted by the heat that each mode carries, and that of the free path needn't be the product of the other two. These medians follow whichever modes still carry the heat, so more scattering can raise them.", "Branches are counted from the lowest at each wavevector.", "The phonons' mesh has 3,969 wavevectors, and a listed mode's share of the heat is that of all its equivalent wavevectors together. The modes nearest Γ also stand for the longer waves that the mesh misses, so their shares, and those of the lowest frequencies, depend on the mesh.", "Tunnelling between branches is in the conductivity, and is left out of the shares of the heat and of the medians.", "Wavevectors q are in the reciprocal axes of the conventional cell.", "The values leave out spin–orbit coupling.", "The remaining notes are on the crystal's structure and ground state.", "The gap in r²SCAN is typically 20 to 30% too narrow, by our tests."], "caution": "Some of these results are doubtful; see the notes after them.", "values": {"conductivity_W_per_m_K": 7.6, "conductivity_by_axis_W_per_m_K": {"a": 6.6, "b": 6.6, "c": 9.6}, "isotopically_pure_conductivity_W_per_m_K": 7.7, "conductivity_in_100_nm_grains_W_per_m_K": 5.7, "conductivity_by_axis_within_one_100_nm_grain_W_per_m_K": {"a": 5.2, "b": 5.2, "c": 6.7}, "frequency_below_which_heat_is_carried_in_100_nm_grains_cm-1": {"50%": 79, "90%": 210}, "percent_of_heat_by_the_lowest_three_branches_in_100_nm_grains": 56, "lattice_thermal_diffusivity_mm2_per_s": 3.3, "isochoric_heat_capacity_MJ_per_m3_K": 2.28, "heat_carriers": {"median_free_path_nm": 21, "median_speed_km_per_s": 2.9, "median_lifetime_ps": 8.2, "percent_of_heat_capacity_that_carries_half_the_heat": 3.6}, "frequency_below_which_heat_is_carried_cm-1": {"50%": 62, "90%": 197}, "percent_of_heat_by_frequency_cm-1": {"0 to 25": 12, "25 to 50": 30, "50 to 75": 15, "75 to 100": 10, "100 to 125": 4, "125 to 150": 6, "150 to 175": 8, "175 to 200": 6, "200 to 225": 3, "225 to 250": 2, "over 250": 4}, "percent_of_heat_by_branch": {"1": 20, "2": 20, "3": 25, "4": 16, "5": 13, "6": 3, "7 to 12": 3}, "modes_that_carry_the_most_heat": [{"branch": 3, "at": "q = (1/21, 0, 1/3)", "equivalent_wavevectors": 6, "frequency_cm-1": 38, "speed_km_per_s": 5.8, "lifetime_ps": 25, "percent_of_heat": 1.8}, {"branch": 3, "at": "q = (0, 1/21, 1/3)", "equivalent_wavevectors": 6, "frequency_cm-1": 38, "speed_km_per_s": 5.8, "lifetime_ps": 24, "percent_of_heat": 1.7}, {"branch": 3, "at": "q = (1/21, 0, 0)", "equivalent_wavevectors": 6, "frequency_cm-1": 19, "speed_km_per_s": 3.6, "lifetime_ps": 60, "percent_of_heat": 1.6}, {"branch": 2, "at": "q = (1/21, 2/21, 1/3)", "equivalent_wavevectors": 12, "frequency_cm-1": 32, "speed_km_per_s": 3.3, "lifetime_ps": 43, "percent_of_heat": 1.4}, {"branch": 2, "at": "q = (1/21, 0, 0)", "equivalent_wavevectors": 6, "frequency_cm-1": 11, "speed_km_per_s": 2.1, "lifetime_ps": 140, "percent_of_heat": 1.3}, {"branch": 3, "at": "q = (1/21, 1/21, 1/3)", "equivalent_wavevectors": 12, "frequency_cm-1": 42, "speed_km_per_s": 4.7, "lifetime_ps": 15, "percent_of_heat": 1.1}, {"branch": 2, "at": "q = (2/21, 1/21, 1/3)", "equivalent_wavevectors": 12, "frequency_cm-1": 33, "speed_km_per_s": 3.0, "lifetime_ps": 39, "percent_of_heat": 1.0}, {"branch": 3, "at": "q = (0, 0, 1/3)", "equivalent_wavevectors": 2, "frequency_cm-1": 37, "speed_km_per_s": 6.1, "lifetime_ps": 28, "percent_of_heat": 1.0}], "heat_capacity_weighted_anharmonic_linewidth_percent_of_frequency": 5.3, "cubic_forces_at_classical_thermal_displacements_percent_of_harmonic": 27, "four_phonon_percent_of_heat_carrying_phonons_scattering": 13, "tunnelling_percent_of_conductivity": 3}, "structure": {"cell": {"a": 3.575, "c": 18.699}, "sites": [["Ca", "3a", 0, 0, 0], ["Hg", "3b", 0, 0, 0.5], ["O", "6c", 0, 0, 0.3949]], "relaxed_in": "r²SCAN", "starting_structure": "a calculated one from the Materials Project"}, "ground_state": {"method": "r²SCAN", "program": "dft", "energy_above_hull_meV_per_atom": 0, "magnetic_order": "none"}, "notes_on_the_results": {"notes": ["The conductivity would be 17% higher without four-phonon scattering, and 5% lower in the relaxation-time approximation.", "Our own correction for the longest sound waves, which phono3py's mesh samples poorly, gives 5% of the conductivity.", "The grains' walls are taken to scatter every phonon. The conductivity in grains includes 0.23 W/(m K) of tunnelling, which was calculated again with the walls' scattering added to the modes' widths. The values by axis within one grain include tunnelling.", "Tunnelling isn't calculated again for the mean values without four-phonon scattering and with one isotope of each element, but is held at 0.23 W/(m K).", "By the fitted force constants, the lowest optical mode at Γ is 119 cm⁻¹, moving the atoms mostly perpendicular to c, with 56% of its kinetic energy on Ca, 26% on Hg and 19% on O; and the lowest mode of the waves that double the cell, at q = (0, 0, 3/2), is 29 cm⁻¹, moving the atoms mostly perpendicular to c, with 55% of its kinetic energy on Ca and 45% on O. Under 40 cm⁻¹ the fit can be off by tens of cm⁻¹, and can hide a weak instability. A mode can be low because its atoms are heavy, so these shares needn't show which atom is held most loosely.", "At 600 K its phonons are strongly damped. Heat then also shifts their frequencies, which is left out, and can change the value by a third or more.", "A separate calculation of its harmonic spectrum, by frozen waves, found no imaginary mode at its own wavevectors."]}, "run_times": {"this_property": ["Drawing of randomly displaced supercells: 1 s on 4 vCPUs (Intel Xeon).", "r²SCAN single point, 110 runs: from 6 s (16 atoms, 2×2×2 k-mesh) to 22 s (32 atoms, 8 k-points) on 4 vCPUs (AMD EPYC), summing to 21 min.", "r²SCAN single point, 2 runs (32 atoms, 18 k-points): 8 to 11 s each on 16 vCPUs (AMD EPYC).", "r²SCAN DFPT permittivity and Born charges with their ground state (4 atoms, 196 k-points, further k-points of its own for the field's response): 9 s on 4 vCPUs (Intel Xeon 6975P-C).", "phono3py and FourPhonon, phonon Boltzmann transport with three-phonon scattering and randomly sampled four-phonon processes, after a fit of force constants to given forces (4 atoms, 3,969 three-phonon q-points): 2.9 min on 16 vCPUs (AMD EPYC).", "Together these used 2.3 vCPU-hours."]}}